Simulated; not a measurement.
{"film": "amorphous InGaZnO₄ of low density (5.53 g/cm³)", "defect": "one H in an oxygen vacancy", "method": "Plane-wave PAW DFT in VASP 6.6.1, with the potentials In_d, Ga_d_GW, Zn, O and H, at 450 eV, in a periodic amorphous cell of about 72 metal atoms, made self-consistent at the one k-point (¼, ¼, ¼). Each run begins with a rough one in PBEsol, which in a charged cell gives a BRMIX warning, as it starts from neutral atoms. Every run is a single point at a structure that r²SCAN relaxed in our DFT code, in a cell that a learned potential had quenched. A defect's structure is a minimum from a search about one site. It needn't be the lowest there, nor its charge the stable one. The cell has one defect for about 100 O, and a uniform background cancels any charge. Its O are matched to the perfect film's by the least movement, which also names any vacant site, and a distance from the defect is from the nearest of that site and its H. r²SCAN and LAK are meta-GGAs, and HSE06 is a screened hybrid. A quadrupole coupling, as NMR sees it, is C_Q = eQV_zz/h, where V_zz is the largest principal value in size of the electric field gradient at the nucleus, with the atoms at rest and no spin. η is that tensor's asymmetry, from 0 to 1, and near 1 the sign of C_Q means little. Q is 2.85783 for ²H, −25.58 for ¹⁷O, 772 for ¹¹⁵In, 107 for ⁷¹Ga and 122 for ⁶⁷Zn, in mb (Pyykkö, Mol. Phys. 116, 1328, 2018), the last good to 8%. The cores are frozen, so their polarisation is left out. The atoms described are any H, any hydroxyl's O, the nearest metal to any H on metal and, where electrons are trapped, the nearby metal or pair of metals whose spheres gain most s electrons in r²SCAN. Beside an H, those must also match the metals that hold the electrons in our DFT code. If that leaves no O or no metal, the most changed one is added, which is that within 4 Å whose 1s level the defect moves most, up or down. In, Ga and Zn count as bonded to O within 2.65, 2.35 and 2.5 Å, and to H within 2.45, 2.2 and 2.25, and H to O within 1.3.", "film's_making": "The film is modelled by 8 cubic, periodic and stoichiometric cells of 168 atoms, with no surface and no hydrogen of their own. A learned potential cooled each from a melt, at 10 K/ps from 1,900 to 700 K, in a swollen box that it then released, which left it less dense, with wider voids. r²SCAN relaxed the cells to zero pressure, though a cube keeps a shear stress of about 1 GPa, and aged them: it put a vacancy (neutral, and +2) or a proton at each O, or a hydride beside each metal atom, relaxed, undid that and relaxed again, and kept any form that was over 0.04 eV lower with no O–O or metal–metal bond. A wider search can still find lower ones. A sputtered or ALD film isn't made so, and its structure may differ.", "known_errors": "Against PySCF's r²SCAN with all electrons in 11 small molecules, the gradients at In, Ga and Zn were on average 10 to 12% too small with the usual potentials, and 2 to 4% with semicore ones, which free the next s and p shells. With either they were about 4% too small at O, and 3% too large at H. In four cells of amorphous InGaZnO₄, semicore potentials raised In's by 10%, Ga's by 9% and Zn's by 4%. No value here is corrected for that. In five defects' cells with the usual potentials, a cutoff of 600 eV or four k-points moved an element's in r²SCAN by under 1% on average. No larger cell was tried, and no second code has repeated a film.", "lab_check": "Against seven measured couplings of Zn, Ga and O in crystalline oxides and hydroxides, r²SCAN's median miss was 20%, which misses our bar of 15%, LAK's 20% and HSE06's 18%. r²SCAN's were 20 to 26% too small at three Ga, 43% at the one Zn, and up to 17% too large at three O. With semicore potentials, which we tried afterwards, its median miss was 18%. We found none at In or H, or in a film.", "series": "Quadrupole couplings: single H atoms in oxygen vacancies in amorphous InGaZnO₄ of low density (5.53 g/cm³)", "cell": {"name": "cell 1, site 145", "atoms_with_no_defect": "In24 Ga24 Zn24 O96", "side_Å": 13.11, "film's_density_g/cm³": 5.53}, "charge": "+1", "hydrogen_is": "H on metal", "metals_about_the_vacant_site_in_the_perfect_film": "In3Ga", "atoms_within_4_Å_of_the_defect_or_described_below,_by_their_numbers_in_this_cell,_xyz_in_Å": "the vacant site: 0.44 -0.51 0.04; H 167: 0.00 0.00 0.00; Ga 28: -0.86 -0.53 -1.34; In 13: 0.97 1.69 -0.57; O 99: 2.14 0.81 1.03; O 91: -1.47 -1.92 -0.16; In 8: 2.77 -1.14 0.03; O 147: -0.41 1.28 -2.15; In 3: -0.19 -2.67 1.23; O 121: 2.37 0.27 -1.65; O 80: 1.85 -2.67 1.14; O 162: 0.14 -1.50 -2.61; O 84: -0.24 -1.26 2.82; In 18: 1.20 0.32 2.85; O 106: -0.78 2.95 0.06; O 101: -2.54 -0.26 -2.06; In 22: -1.82 2.23 1.82; Zn 51: -3.09 -1.30 0.70; O 158: -0.10 1.87 2.88; O 105: -2.99 0.45 1.71; Zn 48: 2.12 -1.23 -2.93; O 90: 3.16 -2.45 -1.61; Zn 64: 0.74 1.18 -3.69", "nuclei": [{"nucleus": "²H of atom 167", "is": "an H on metal", "neighbours_(and_how_many_O_each_metal_has)": "Ga at 1.68 Å (4 O), In at 2.03 Å (5 O); nearest O at 2.43 and 2.51 Å", "C_Q_MHz": {"r²SCAN": 0.044, "LAK": 0.046, "HSE06": 0.045}, "η": {"r²SCAN": 0.67, "LAK": 0.68, "HSE06": 0.66}}, {"nucleus": "¹⁷O of atom 80", "is": "the most changed O within 4 Å", "neighbours_(and_how_many_O_each_metal_has)": "Zn at 2.03 Å (4 O), In at 2.05 Å (4 O), In at 2.10 Å (5 O)", "from_the_defect_Å": 2.81, "in_the_perfect_film": "Zn at 1.97 Å (4 O), In at 2.07 Å (5 O), In at 2.15 Å (6 O)", "moved_from_there_Å": 0.1, "in_the_perfect_film_in_r²SCAN": {"C_Q_MHz": 5.77, "η": 0.32}, "C_Q_MHz": {"r²SCAN": 6.6, "LAK": 6.29, "HSE06": 6.76}, "η": {"r²SCAN": 0.35, "LAK": 0.35, "HSE06": 0.38}}, {"nucleus": "⁷¹Ga of atom 28", "is": "the nearest metal to an H on metal", "neighbours": "O at 1.85, 1.89, 1.92 and 2.04 Å; H at 1.68 Å; nearest metal In at 2.98 Å", "from_the_defect_Å": 1.68, "in_the_perfect_film": "O at 1.87, 1.89, 1.90, 1.94 and 2.06 Å; nearest metal In at 3.04 Å", "moved_from_there_Å": 0.15, "in_the_perfect_film_in_r²SCAN": {"C_Q_MHz": 16.7, "η": 0.94}, "C_Q_MHz": {"r²SCAN": -11.6, "LAK": -11.7, "HSE06": -11.7}, "η": {"r²SCAN": 0.96, "LAK": 0.95, "HSE06": 0.98}}], "other_atoms_within_4_Å": {"columns": "the atom (and its neighbours), its distance from the defect in Å, C_Q in MHz in the perfect film in r²SCAN, the same here in r²SCAN, LAK and HSE06, and η here in r²SCAN", "rows": ["In 13 (5 O and 1 H, was 6 O) 2.03 196 150 150 160 0.20", "O 99 (In3Zn) 2.37 2.55 -1.65 -1.53 -1.73 0.11", "O 91 (InGaZn) 2.38 3.29 4.57 4.23 4.74 0.64", "In 8 (5 O, was 6 O) 2.42 -169 226 222 237 0.86", "O 147 (In2GaZn2, was InGaZn2) 2.54 -0.84 0.85 0.76 0.91 0.51", "In 3 (4 O, was 5 O) 2.55 -300 -260 -255 -278 0.52", "O 121 (In2Zn2) 2.68 -1.98 -1.66 -1.60 -1.62 0.85", "O 162 (Ga2Zn) 2.84 4.62 4.81 4.41 5.00 0.58", "O 84 (In3Zn) 2.96 -1.72 -1.77 -1.67 1.90 0.97", "In 18 (5 O) 3.02 228 -219 -218 -235 0.38", "O 106 (In3Zn) 3.05 -1.29 -1.14 -1.15 -1.24 0.67", "O 101 (InGaZn) 3.28 4.01 4.08 3.79 4.26 0.56", "In 22 (5 O) 3.40 -283 -282 -281 -299 0.89", "Zn 51 (4 O) 3.42 -14.0 12.8 13.1 13.1 0.53", "O 158 (In2Zn) 3.43 4.60 4.45 4.10 4.68 0.71", "O 105 (In2GaZn) 3.48 2.92 2.73 2.45 2.92 0.53", "Zn 48 (4 O) 3.49 -21.8 -24.5 -25.0 -25.7 0.49", "O 90 (InGaZn) 3.73 5.53 5.55 5.12 5.72 0.73", "Zn 64 (4 O) 3.95 -23.6 -23.9 -24.2 -25.2 0.73"]}, "run_times": ["r²SCAN ground state, with core levels and field gradients, in VASP, 2 runs (168 atoms): 722 to 1,008 s each on 16 vCPUs (AMD EPYC, Intel Xeon).", "LAK ground state, with core levels and field gradients, in VASP (168 atoms): 1,012 s on 16 vCPUs (Intel Xeon).", "HSE06 ground state, with core levels and field gradients, in VASP (168 atoms): 3,353 s on 16 vCPUs (AMD EPYC)."]}